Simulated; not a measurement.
{"formula": "Ca2NiSn2", "space_group": "Pmmn", "property": "Mössbauer parameters", "of": {"nucleus": "119Sn"}, "method": {"name": "r²SCAN", "program": "dft", "known_error": "In our tests its isomer shifts missed 27 measured ones by 0.12 mm/s on average, and its splittings were typically a quarter off, and too large for tin(II)."}, "notes": ["The parameters are for atoms at rest. Velocities are for the γ ray of 23.87 keV. The splitting has the sign of eQVzz, for the excited level's tabulated quadrupole moment Q of −132 mb (Stone, IAEA, INDC(NDS)-0833, 2021). A site's number counts its element's sites in the structure's order.", "The isomer shift is against CaSnO₃ or SnO₂, from the density at the nucleus by a straight line that is fitted to the measured shifts of 27 sites. How well it ranks similar crystals hasn't been tested.", "Spin–orbit coupling is left out, which can move the gradients at and beside Sn. In our tests it moved some heavy elements' by next to nothing, and Bi's in Bi₂Se₃ by over half."], "values": {"sites": {"Sn1": {"isomer_shift_mm_per_s": 1.91, "quadrupole_splitting_mm_per_s": -1.18, "Vzz_1e21_V_per_m2": 14.1, "asymmetry": 0.21, "Vzz_axis": "along c (towards a neighbouring Sn)"}, "Sn2": {"isomer_shift_mm_per_s": 1.9, "quadrupole_splitting_mm_per_s": -1.17, "Vzz_1e21_V_per_m2": 14.1, "asymmetry": 0.02, "Vzz_axis": "along c"}, "Sn3": {"isomer_shift_mm_per_s": 1.92, "quadrupole_splitting_mm_per_s": 1.4, "Vzz_1e21_V_per_m2": -15.6, "asymmetry": 0.73, "Vzz_axis": "along a"}}, "mean_isomer_shift_mm_per_s": 1.91}, "structure": {"origin_choice": 2, "cell": {"a": 4.584, "b": 9.829, "c": 10.988}, "sites": [["Ca", "2a", 0.25, 0.25, 0.0503], ["Ca", "2a", 0.25, 0.25, 0.718], ["Ca", "4e", 0.25, 0.0602, 0.3643], ["Ni", "4e", 0.25, 0.5185, 0.8685], ["Sn", "2b", 0.25, 0.75, 0.4913], ["Sn", "2b", 0.25, 0.75, 0.7584], ["Sn", "4e", 0.25, 0.5876, 0.1029]], "relaxed_in": "r²SCAN", "starting_structure": "a calculated one from the Materials Cloud three-dimensional crystals database, as copied in the data set Massive Atomic Diversity"}, "ground_state": {"method": "r²SCAN", "program": "dft", "energy_above_hull_meV_per_atom": 0, "magnetic_order": "none"}, "notes_on_the_results": {"notes": ["By Löwdin's projections, Sn1's valence shell holds 1.44 s and 3.46 p electrons, of which the p orbital along the axis of Vzz holds 0.94 electrons, and the two across it 1.26 each on average; Sn2's valence shell holds 1.43 s and 3.19 p electrons, of which the p orbital along the axis of Vzz holds 0.90 electrons, and the two across it 1.15 each on average; Sn3's valence shell holds 1.47 s and 3.12 p electrons, of which the p orbital along the axis of Vzz holds 1.14 electrons, and the two across it 0.99 each on average. These counts move charge from anions to cations, so they compare only between sites with like neighbours, and to about 0.03 electron. In our tests such counts followed large changes of a gradient, but not always those of about 10%. In a few test crystals an s electron was worth about +3.6 mm/s of shift, and a p electron −0.4."]}, "run_times": {"this_property": ["r²SCAN single point with electric field gradients, 2 runs (20 atoms): 23 s (192 k-points) and 51 s (400 k-points) on 16 vCPUs (AMD EPYC).", "r²SCAN single point (20 atoms, 192 k-points): 32 s on 16 vCPUs (AMD EPYC).", "Together these used 28 vCPU-minutes."]}}